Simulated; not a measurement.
{"formula": "Ba3MgTc2O9", "space_group": "P-3m1", "property": "relaxed structure and formation energy", "method": {"name": "r²SCAN", "program": "dft", "known_error": "On oxides and halides in our tests, it missed measured formation enthalpies by 0.07 eV per atom and volumes by 1% on average. Its competing phases and elements may have used any of our builds. Put on one zero, their energies agreed within 0.13 meV per atom in nine of ten, but about one magnetic run in fifty ended in another state."}, "notes": ["A learned potential took the relaxation's first steps, and DFT finished it. No distortion of lower symmetry was looked for, except any that an order of spins or orbitals brings, so the crystal may be unstable against one.", "The hull is built from a list of measured and predicted phases of these elements, in the same method. Most of those were relaxed by a learned potential and then loosely by DFT, which in a few left the potential's cell as it was.", "In our tests the cohesive energies of 22 transition metals missed by 0.4 eV per atom on average, and a compound carries its elements' errors in proportion.", "The density takes Tc's mass number as 98.", "A label such as Ba1 counts that element's sites, in the structure's order.", "The formation energy is relative to bcc Ba, hcp Mg, hcp Tc and O₂ molecules.", "Our list of phases has no other structure of this formula, so none was compared.", "Technetium has no stable isotope, so this crystal is radioactive.", "Its gap is called direct or indirect in the zone of the magnetic cell, which is twice as large as the crystal's primitive cell and folds its bands.", "r²SCAN can choose the wrong magnetic order, or give one to a crystal that really has none."], "caution": "Some of these results are doubtful; see the notes after them.", "structure": {"cell": {"a": 5.701, "c": 6.994}, "sites": [["Ba", "1a", 0, 0, 0], ["Ba", "2d", "1/3", "2/3", 0.3379], ["Mg", "1b", 0, 0, 0.5], ["Tc", "2d", "1/3", "2/3", 0.8312], ["O", "3e", 0.5, 0, 0], ["O", "6i", 0.1732, 0.8268, 0.6762]], "relaxed_in": "r²SCAN", "before_relaxation": {"source": "a calculated one from the Alexandria database", "space_group": "P-3m1", "cell": {"a": 5.75, "c": 7.061}, "sites": [["Ba", "1a", 0, 0, 0], ["Ba", "2d", "1/3", "2/3", 0.3426], ["Mg", "1b", 0, 0, 0.5], ["Tc", "2d", "1/3", "2/3", 0.8367], ["O", "3e", 0.5, 0, 0], ["O", "6i", 0.173, 0.827, 0.677]]}}, "values": {"formation_energy_eV_per_atom": -2.548, "energy_above_hull_meV_per_atom": 0, "cohesive_energy_eV_per_atom": 5.61, "band_gap_eV": 0.07, "gap_is_direct": false, "least_direct_gap_eV": 0.09, "density_g_per_cm3": 6.55, "volume_Å3_per_atom": 13.12, "magnetic_order": "antiferromagnetic", "kind_of_order_is_decided_in_this_method": false, "net_moment_μB_per_formula_unit": 0.0, "dimensions_of_bonding": 3, "is_polar": false, "nearest_neighbours_Å": {"Tc–O": 1.92, "Mg–O": 2.11, "Ba–O": 2.84}, "neighbours": {"Ba1": "12 O (6 at 2.84 and 6 at 2.85 Å) [BaO₁₂ cuboctahedron]", "Ba2": "12 O (9 at 2.85 and 3 at 2.88 Å) [BaO₁₂ cuboctahedron]", "Mg": "6 O at 2.11 Å [MgO₆ octahedron]", "Tc": "6 O (3 at 1.92 and 3 at 2.03 Å) [TcO₆ octahedron]", "O1": "2 Tc at 2.03 Å (180° apart) and 4 Ba (2 at 2.85 and 2 at 2.88 Å)", "O2": "1 Tc at 1.92 Å, 1 Mg at 2.11 Å and 4 Ba (1 at 2.84 and 3 at 2.85 Å)"}, "shortest_distances_of_other_pairs_Å": {"Ba–Tc": 3.45, "Ba–Mg": 3.48, "Ba–Ba": 4.0}, "lowest_mixture_of_other_formulas": [{"formula": "Ba2MgTcO6", "space_group": "Fm-3m", "share_of_atoms": 0.667, "formation_energy_eV_per_atom": -2.606, "structure_is_from": "Alexandria"}, {"formula": "BaTcO3", "space_group": "P6_3/mmc", "share_of_atoms": 0.333, "formation_energy_eV_per_atom": -2.416, "structure_is_from": "the Materials Project"}], "energy_above_that_mixture_meV_per_atom": -5}, "notes_on_the_results": {"notes": ["Through its 12 O, Ba1 shares faces with 6 Ba, 2 Mg and 6 Tc, and corners with 12 Ba. Through its 12 O, Ba2 shares faces with 6 Ba, 3 Mg and 5 Tc, and corners with 12 Ba. Through its 6 O, Mg shares faces with 8 Ba, and corners with 6 Tc. Through its 6 O, Tc shares faces with 8 Ba, and corners with 3 Mg and 3 Tc (Tc–O–Tc 180°).", "The relaxed crystal is itself among the listed phases, one from Alexandria.", "The magnetic order is in doubt, since the runs that ranked the orders may have filled the orbitals differently.", "In its magnetic order, a distortion strains the crystal by up to 1.6% and shifts atoms by up to 0.02 Å, which is averaged out in the structure that is given. Before that averaging, Tc has 6 O at 1.88 to 2.05 Å.", "Without a U, the gap in r²SCAN of a compound with moments on an open d shell can be several times too narrow."]}, "run_times": {"relaxation_and_ground_state": ["The learned potential PET-MAD, first guess at the structure, which DFT may not use (15 atoms): 10 s on 4 vCPUs (AMD EPYC).", "r²SCAN single point, 11 runs (15 atoms): from 7 s to 26 s (both of those: 72 k-points, spin-polarised, light settings) on 4 vCPUs (AMD EPYC), summing to 2.5 min.", "r²SCAN single point, 12 runs (spin-polarised): from 8 s (30 atoms, 75 k-points, light settings) to 56 s (30 atoms, 288 k-points) on 16 vCPUs (AMD EPYC), summing to 4.0 min.", "r²SCAN relaxation, 7 runs: from 9 s (15 atoms, 243 k-points, 6 steps) to 77 s (30 atoms, 240 k-points, spin-polarised, 4 steps) on 16 vCPUs (AMD EPYC), summing to 5.7 min.", "r²SCAN single point with band energies, 3 runs (30 atoms, 288 k-points, spin-polarised): from 39 s (bands at 23 k-points) to 99 s (bands at 165 k-points) on 16 vCPUs (AMD EPYC), summing to 3.0 min.", "Together these used 3.5 vCPU-hours."]}}